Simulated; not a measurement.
{"formula": "C32H26N2O4", "space_group": "P-1", "property": "effective masses", "method": {"name": "r²SCAN+rVV10 without spin–orbit coupling or phonons, as the bare bands' conductivity masses, averaged over each edge's carriers at 300 K", "program": "The DFT code and BoltzTraP2 26.3.1", "known_error": "We have no test on crystals of molecules, whose masses depend strongly on the functional, and whose real carriers often hop as small polarons."}, "notes": ["A carrier's mass is the harmonic mean over directions.", "The distance to the next band is the least at one k-point, among the states within 0.1 eV of the edge.", "Values are capped at 50 mₑ. A heavier mass is only rough, and the interpolation's noise can make it far too light.", "Coordinates of k are in the reciprocal axes of the conventional cell."], "caution": "The crystal's structure or ground state is in some doubt; see the notes after the results.", "structure": {"cell": {"a": 4.524, "b": 8.837, "c": 14.185, "alpha": 76.12, "beta": 87, "gamma": 82.92}, "sites": [["C", "2i", 0.0277, 0.0321, 0.0937], ["C", "2i", 0.0618, 0.0605, 0.1848], ["C", "2i", 0.0713, 0.539, 0.3346], ["C", "2i", 0.0775, 0.5878, 0.593], ["C", "2i", 0.1439, 0.722, 0.6358], ["C", "2i", 0.149, 0.4005, 0.8279], ["C", "2i", 0.1942, 0.8738, 0.9734], ["C", "2i", 0.216, 0.9082, 0.0657], ["C", "2i", 0.2726, 0.9701, 0.2489], ["C", "2i", 0.2909, 0.8474, 0.5622], ["C", "2i", 0.3208, 0.2442, 0.7082], ["C", "2i", 0.3744, 0.305, 0.8951], ["C", "2i", 0.3879, 0.752, 0.9503], ["C", "2i", 0.3976, 0.3352, 0.9854], ["C", "2i", 0.4329, 0.8168, 0.1315], ["C", "2i", 0.4578, 0.8491, 0.223], ["H", "2i", 0.0671, 0.2275, 0.3368], ["H", "2i", 0.0699, 0.365, 0.4686], ["H", "2i", 0.0765, 0.8449, 0.793], ["H", "2i", 0.1561, 0.6187, 0.3718], ["H", "2i", 0.1614, 0.8859, 0.4961], ["H", "2i", 0.2521, 0.4869, 0.2945], ["H", "2i", 0.2823, 0.5341, 0.5636], ["H", "2i", 0.2458, 0.4262, 0.007], ["H", "2i", 0.2944, 0.9921, 0.32], ["H", "2i", 0.2854, 0.6764, 0.6992], ["H", "2i", 0.3092, 0.9506, 0.5904], ["H", "2i", 0.3769, 0.7224, 0.881], ["H", "2i", 0.5134, 0.8024, 0.5407], ["O", "2i", 0.0224, 0.493, 0.1515], ["O", "2i", 0.2929, 0.2201, 0.6279], ["N", "2i", 0.1392, 0.365, 0.7374]], "relaxed_in": "r²SCAN+rVV10", "starting_structure": "a measured one from the Crystallography Open Database"}, "values": {"electron_mass_mₑ": 1.8, "electron_masses_by_direction_mₑ": {"at 13° from [1−10]": 0.87, "at 23° from [110]": 2.2, "at 2° from the normal to the ab plane": 40}, "electron_density_of_states_mass_mₑ": 2.1, "effective_density_of_conduction_states_at_300_K_per_cm3": 7.6e+19, "conduction_bottom_at": "zone-boundary point k = (0.5, 0.5, 0)", "distance_to_the_next_conduction_band_eV": 1.37, "hole_mass_mₑ": 2.9, "hole_masses_by_direction_mₑ": {"along a": 0.99, "at 6° from [011]": "over 50", "at 25° from the normal to the ac plane": "over 50"}, "hole_density_of_states_mass_mₑ": 5.2, "effective_density_of_valence_states_at_300_K_per_cm3": 2.9e+20, "valence_top_at": "zone-boundary point k = (0.5, 0, 0)", "distance_to_the_next_valence_band_eV": 1.04}, "ground_state": {"method": "r²SCAN+rVV10", "program": "dft", "energy_above_hull_meV_per_atom": 130, "magnetic_order": "none"}, "notes_on_the_results": {"notes": ["The valence band comes within 0.02 eV of its top at the zone-boundary point k = (0.5, 0.5, 0) too.", "Holes, whose edge lies at the zone-boundary point k = (0.5, 0, 0): 0.99 mₑ along a, 270 at 6° from [011] and 440 at 25° from the normal to the ac plane, with a harmonic mean of 2.95. Their band comes within 0.02 eV of that edge at the zone-boundary point k = (0.5, 0.5, 0), where the gap counts as direct. Their density-of-states mass, with all bands and valleys, is 5.16 mₑ. At the edge's own wavevector, the next band lies 1.06 eV lower. Among the states within 0.1 eV of the edge, that vertical distance falls to about 1.04 eV.", "The remaining notes are on the crystal's structure and ground state.", "In our tests on crystals of molecules, so narrow a gap in r²SCAN+rVV10 was typically 25 to 40% narrower than HSE06's, which may itself be too narrow."]}, "run_times": {"this_property": ["r²SCAN+rVV10 single point with band energies, 5 runs (64 atoms, 24 k-points): from 20 s (bands at 286 k-points) to 71 s (bands at 320 k-points) on 16 vCPUs, summing to 4.3 min.", "BoltzTraP2, band interpolation and Boltzmann transport (64 atoms, 2 bands, 581 irreducible k-points): 7 s on 4 vCPUs (AMD EPYC).", "Together these used 70 vCPU-minutes."]}}